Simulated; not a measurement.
{"formula": "C5H11KO8S", "space_group": "P2_1", "property": "Pockels effect", "method": {"name": "r²SCAN perturbation theory for χ⁽²⁾, the Raman tensors and the Born charges, and r²SCAN+rVV10 finite displacements for the vibrations at Γ, in a clamped cell at 0 K and at low optical frequency", "program": "The DFT code, with our own scripts for combining those by Veithen, Gonze and Ghosez's formula", "known_error": "In our tests on ten bulk crystals with gaps over 1.5 eV in r²SCAN, a main entry was typically 16% from the measured one and 0.6 to 1.3 times it, but three or four times off against films of AlN and GaN, and other entries were rougher."}, "notes": ["r is in Voigt's notation, with x along a, y along b and z normal to both. Symmetry gives the entries that aren't listed, and all change sign in the inverted crystal.", "Each largest value is over all polarisations of the light and directions of the field. The field's sense, which isn't given, is the one that makes r positive, and its parts' signs follow that.", "A field E changes the refractive index n by −n³rE/2.", "The groups that contain hydrogen are held in one orientation here. In a real crystal such groups often turn or are disordered, which can average their share of the effect away.", "The electrons' and the ions' parts are given for the six largest entries only.", "The remaining notes are on the crystal's structure and ground state.", "The gap in r²SCAN+rVV10 is typically 20 to 30% too narrow, by our tests."], "caution": "Some of these results are doubtful; see the notes after them.", "structure": {"cell": {"a": 5.302, "b": 8.932, "c": 9.626, "beta": 103.32}, "sites": [["K", "2a", -0.0019, 0.0003, 0.4351], ["H", "2a", 0.0635, 0.2718, 0.076], ["H", "2a", 0.0378, 0.5468, 0.9057], ["H", "2a", 0.107, 0.2365, 0.7534], ["H", "2a", 0.1267, 0.9679, 0.8098], ["H", "2a", 0.1631, 0.2723, 0.3131], ["H", "2a", 0.2111, 0.6175, 0.1597], ["H", "2a", 0.4133, 0.0225, 0.1283], ["H", "2a", 0.4477, 0.9327, 0.6758], ["H", "2a", 0.4255, 0.4021, 0.1401], ["H", "2a", 0.4558, 0.6852, 0.6397], ["H", "2a", 0.5116, 0.7899, 0.063], ["C", "2a", 0.1387, 0.7588, 0.9168], ["C", "2a", 0.173, 0.8515, 0.7889], ["C", "2a", 0.2194, 0.7385, 0.1799], ["C", "2a", 0.308, 0.817, 0.0581], ["C", "2a", 0.4451, 0.8562, 0.7641], ["O", "2a", 0.0007, 0.7991, 0.6618], ["O", "2a", 0.0193, 0.2992, 0.8117], ["O", "2a", 0.1903, 0.6052, 0.8985], ["O", "2a", 0.2698, 0.9742, 0.0622], ["O", "2a", 0.305, 0.6893, 0.451], ["O", "2a", 0.3166, 0.1796, 0.6529], ["O", "2a", 0.4522, 0.2145, 0.264], ["O", "2a", 0.4829, 0.9198, 0.378], ["S", "2a", 0.4429, 0.7594, 0.3524]], "relaxed_in": "r²SCAN+rVV10", "starting_structure": "a measured one from the Crystallography Open Database"}, "values": {"largest_r_pm_per_V": 0.35, "largest_n3r_pm_per_V": 1.41, "largest_n3r_over_the_permittivity_along_the_field_pm_per_V": 0.32, "of_the_largest_r": {"light_polarised": "along z", "field": "along b", "electrons_part_pm_per_V": 0.02, "ions_part_pm_per_V": 0.33, "clamped_permittivity_along_the_field": 4.38}, "r_pm_per_V": {"r32": -0.35, "r12": 0.29, "r63": 0.2, "r41": -0.1, "r22": -0.1, "r61": 0.09, "r43": -0.04, "r52": -0.01}, "electrons_parts_pm_per_V": {"r32": -0.02, "r12": 0.23, "r63": -0.05, "r41": -0.05, "r22": -0.1, "r61": 0.24}, "ions_parts_pm_per_V": {"r32": -0.33, "r12": 0.05, "r63": 0.25, "r41": -0.05, "r22": 0.0, "r61": -0.15}, "refractive_indices_for_light_polarised": {"along b": 1.571, "at θ = 66° from z and φ = 0° from x": 1.591, "at θ = 24° from z and φ = 180° from x": 1.599}}, "ground_state": {"method": "r²SCAN+rVV10", "program": "dft", "energy_above_hull_meV_per_atom": 177, "magnetic_order": "none"}, "notes_on_the_results": {"notes": ["The electrons' response keeps r²SCAN's own gap, which is about 6.0 eV on its k-mesh, though a mesh can miss the band edges. The cell is clamped, as above its acoustic resonances, so the part that a piezoelectric strain adds is left out.", "With the force constants stiffer by an assumed error of 0.06 eV/Å², the largest r would be about 0.26 pm/V. With them as much softer, it could change far more.", "The product n³r is largest for about the same light and field as r.", "The ratio of n³r to the clamped permittivity along the field is largest for about the same light and field as r."]}, "run_times": {"this_property": ["r²SCAN DFPT Raman tensors and χ⁽²⁾ with their ground state (52 atoms, 12 k-points, 24-point k-mesh for the density and further k-points of its own for the field's response): 90 s on 16 vCPUs (Intel Xeon).", "r²SCAN+rVV10 finite-difference Γ-point phonons with their ground state (52 atoms, 24 k-points): 16 min on 16 vCPUs (Intel Xeon).", "r²SCAN DFPT permittivity and Born charges with their ground state (52 atoms, 24 k-points, further k-points of its own for the field's response): 41 s on 16 vCPUs (Intel Xeon).", "Together these used 4.8 vCPU-hours."]}}